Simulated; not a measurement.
{"formula": "EuGe(PO4)2", "space_group": "C2/m", "property": "electric field gradients and quadrupole couplings", "method": {"name": "r²SCAN", "program": "dft", "known_error": "In our tests on 74 crystals, none a known magnet or with a U, 83 quadrupole couplings lay typically 10% from the measured ones, but small ones can be far off, and in four salts with nearly degenerate d orbitals Fe's Mössbauer splittings were mostly 1.6 to 3 times too large."}, "notes": ["The gradients are for atoms at rest. Vzz is the tensor's principal value of largest size. A coupling is the size of eQVzz/h, for the isotope's tabulated quadrupole moment Q (Stone, IAEA, INDC(NDS)-0833, 2021). A site's number counts its element's sites in the structure's order.", "Spin–orbit coupling is left out, which can move the gradients at and beside Eu. In our tests it moved some heavy elements' by next to nothing, and Bi's in Bi₂Se₃ by over half.", "We haven't compared a gradient at Eu with measurement, so the known error doesn't cover it.", "The gradients are those of the magnetic state, whose order, uneven filling of the orbitals or slight distortion can give a site a gradient or an asymmetry that the structure's symmetry forbids. Where it makes a site's atoms differ, the largest is given. An NQR line leaves out the hyperfine field of that order, which would split it.", "The remaining notes are on the crystal's structure and ground state.", "r²SCAN can make the volume of a compound of divalent Eu 5% too small.", "r²SCAN puts europium's filled 4f states too high, so the real gap may be much wider than r²SCAN's.", "r²SCAN can choose the wrong magnetic order, or give one to a crystal that really has none."], "caution": "The crystal's structure or ground state is in some doubt; see the notes after the results.", "values": {"sites": {"Eu": {"Vzz_1e21_V_per_m2": -17.1, "asymmetry": 0.23, "isotope": "151Eu", "quadrupole_coupling_size_MHz": 373, "highest_NQR_line_MHz": 111}, "Ge": {"Vzz_1e21_V_per_m2": -3.82, "asymmetry": 0.3, "isotope": "73Ge", "quadrupole_coupling_size_MHz": 18.1, "highest_NQR_line_MHz": 3.0}, "P": {"Vzz_1e21_V_per_m2": -2.99, "asymmetry": 0.03}, "O1": {"Vzz_1e21_V_per_m2": 13.0, "asymmetry": 0.43, "Vzz_axis": "at 16° to its shortest bond (to P)", "isotope": "17O", "quadrupole_coupling_size_MHz": 8.03, "highest_NQR_line_MHz": 2.33}, "O2": {"Vzz_1e21_V_per_m2": 7.73, "asymmetry": 0.12, "Vzz_axis": "towards a neighbouring P", "isotope": "17O", "quadrupole_coupling_size_MHz": 4.78, "highest_NQR_line_MHz": 1.43}, "O3": {"Vzz_1e21_V_per_m2": 11.2, "asymmetry": 0.49, "Vzz_axis": "at 18° to its shortest bond (to P)", "isotope": "17O", "quadrupole_coupling_size_MHz": 6.92, "highest_NQR_line_MHz": 1.99}}}, "structure": {"cell": {"a": 7.852, "b": 5.09, "c": 7.35, "beta": 94.34}, "sites": [["Eu", "2a", 0, 0, 0], ["Ge", "2c", 0, 0, 0.5], ["P", "4i", 0.3681, 0, 0.7071], ["O", "4i", 0.2319, 0, 0.5481], ["O", "4i", 0.3091, 0, 0.8976], ["O", "8j", 0.0182, 0.252, 0.3129]], "relaxed_in": "r²SCAN", "starting_structure": "a calculated one, made by putting other elements into a structure from the Materials Project or the Crystallography Open Database and relaxing it with the learned potential PET-OMat"}, "ground_state": {"method": "r²SCAN", "program": "dft", "energy_above_hull_meV_per_atom": 17, "magnetic_order": "ferromagnetic", "kind_of_order_is_decided_in_this_method": false}, "notes_on_the_results": {"notes": ["By Löwdin's projections, O1's p orbital along the axis of Vzz holds 1.50 electrons, and the two across it 1.81 each on average; O2's p orbital along the axis of Vzz holds 1.56 electrons, and the two across it 1.75 each on average; O3's p orbital along the axis of Vzz holds 1.51 electrons, and the two across it 1.79 each on average. These counts move charge from anions to cations, so they compare only between sites with like neighbours, and to about 0.03 electron. In our tests such counts followed large changes of a gradient, but not always those of about 10%.", "The remaining notes are on the crystal's structure and ground state.", "Going by its formulas, the lowest mixture of competing phases holds more trivalent Eu than the crystal does. r²SCAN binds that ion too weakly, and so puts the crystal too low against that mixture.", "The magnetic order is undecided, since the lowest states are too close to rank with confidence.", "The gap depends on the order: in r²SCAN and on the same k-points, another state, with opposed spins and no net moment, has a gap that is 0.05 eV wider."]}, "run_times": {"this_property": ["r²SCAN single point with electric field gradients (12 atoms, 288 k-points, spin-polarised): 22 s on 16 vCPUs (Intel Xeon).", "r²SCAN single point (12 atoms, 288 k-points, spin-polarised): 16 s on 16 vCPUs (AMD EPYC).", "Together these used 10 vCPU-minutes."]}}